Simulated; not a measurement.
{"formula": "Pt2NiGe", "space_group": "I4/mcm", "property": "electric field gradients and quadrupole couplings", "method": {"name": "r²SCAN", "program": "our DFT code", "known_error": "These runs use our DFT code's usual PAW data, as the ground state did."}, "notes": ["The gradients are for atoms at rest. Vzz is the tensor's principal value of largest size. A coupling is the size of eQVzz/h, for the isotope's tabulated quadrupole moment Q (Stone, IAEA, INDC(NDS)-0833, 2021).", "Spin–orbit coupling is left out, which can move the gradients at and beside Pt. In our tests it moved some heavy elements' by next to nothing, and Bi's in Bi₂Se₃ by over half.", "We haven't compared a gradient at Pt with measurement, so the known error doesn't cover it.", "The gradients are those of the magnetic state, whose order, uneven filling of the orbitals or slight distortion can give a site a gradient or an asymmetry that the structure's symmetry forbids. Where it makes a site's atoms differ, the largest is given. An NQR line leaves out the hyperfine field of that order, which would split it."], "caution": "Some of these results are doubtful; see the notes after them.", "values": {"sites": {"Pt": {"Vzz_1e21_V_per_m2": -19.8, "asymmetry": 0.24, "Vzz_axis": "at right angles to c"}, "Ni": {"Vzz_1e21_V_per_m2": -3.08, "asymmetry": 0.0, "isotope": "61Ni", "quadrupole_coupling_size_MHz": 12.1, "highest_NQR_line_MHz": 6.04}, "Ge": {"Vzz_1e21_V_per_m2": -3.21, "asymmetry": 0.0, "isotope": "73Ge", "quadrupole_coupling_size_MHz": 15.2, "highest_NQR_line_MHz": 2.53}}}, "structure": {"cell": {"a": 5.477, "c": 7.443}, "sites": [["Pt", "8h", 0.2238, 0.7238, 0], ["Ni", "4a", 0, 0, 0.25], ["Ge", "4b", 0, 0.5, 0.25]], "relaxed_in": "r²SCAN", "starting_structure": "a calculated one from the Open Quantum Materials Database"}, "ground_state": {"method": "r²SCAN", "program": "our DFT code", "energy_above_hull_meV_per_atom": 54, "magnetic_order": "antiferromagnetic"}, "notes_on_the_results": {"notes": ["By Löwdin's projections in our DFT code, Pt's d orbitals hold 9.01 electrons, and dxy + dx²−y² − (dxz + dyz)/2 − dz² is −0.04, with z along the axis of Vzz. These counts move charge from anions to cations, so they compare only between sites with like neighbours, and to about 0.03 electron. A positive imbalance makes Vzz more positive, but uneven p orbitals, which aren't counted, often outweigh it.", "The gradient at Pt is what is left of large parts that cancel.", "The gradient at Ni is less sure than the known error says. In our repeats of gradients over 0.3 × 10²¹ V/m² that passed our other checks, our DFT code's and VASP's sizes differed by over a quarter at 17 of 48 sites of Ni, against 4% of the sites of most other elements.", "At Ni and Ge, a coarser mesh of k-points may change the gradient by up to a quarter, or by 0.04 × 10²¹ V/m² where it is small.", "The remaining notes are on the crystal's structure and ground state.", "Another structure of this formula, one from the Materials Project in space group Fmmm, lies 38 meV per atom below the crystal.", "Only some starts reach its moments, and DFT often gives such a metal moments that the real one lacks, so this one's may not be real."]}, "run_times": {"this_property": ["Our DFT code, r²SCAN single point with electric field gradients (8 atoms, 15×15×15 k-mesh, spin-polarised): 62 s on 16 vCPUs (Intel Xeon).", "Our DFT code, r²SCAN single point with electric field gradients on a coarser k-mesh as a check (8 atoms, 12×12×12 k-mesh, spin-polarised): 2.8 min on 4 vCPUs (Intel Xeon).", "Our DFT code, r²SCAN single point (8 atoms, 9×9×9 k-mesh, spin-polarised): 1.7 min on 4 vCPUs (AMD EPYC).", "Together these used 35 vCPU-minutes."]}}